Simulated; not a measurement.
{"material": "amorphous SiO₂/largely crystalline HfO₂ with an oxide layer of 75% Na and 25% Ta", "family": "dipole layers between amorphous silica and largely crystalline hafnia", "design": {"dopant": "Na", "codopant": "Ta", "share": 25}, "added_cations_1e14_per_cm2": {"Na": 5.44, "Ta": 1.81}, "method": "Learned potentials made this structure. NEP89 quenched the two films, and PET-MAD relaxed them, and then, with every mass set to 25 u, melted the middle of the stack at 5000 K, held it at 3200 K for 4.5 ps, cooled it to 1400 K in 9 ps and then to 100 K, and relaxed it. r²SCAN at 500 eV (PAW, Γ point, dipole correction) then relaxed it for up to 12 steps, towards 0.12 eV/Å. Atoms tagged 0 stayed where the potentials put them, and those tagged 2 moved as one body. The undoped stacks' and crystalline oxides' values were calculated beforehand in the DFT code, with the same PAW files. A threshold shift is the vacuum step of a blank, which is the same stack with a layer of HfO₂, less this stack's.", "check_against_measurements": "This method missed its check: for six elements, differences between mean shifts were 0.32 V off, where 0.25 was allowed and predicting no change gives 0.44. That supports a large change's direction, and not its size. The other quantities are unchecked. No measured shift was compared for Na.", "limits": "There is no silicon channel, gate metal or fixed charge, and the layer was put at the interface by hand. The potentials have no explicit long-range electrostatics. PET-MAD's energies favour large dipoles more than r²SCAN's do, so it probably exaggerates differences between layers. The slab's free faces can set its gap. The melt's height is fixed by an assumed volume for each oxide, which the added thickness mostly repeats.", "note": "This is one small glass. Its step scatters from glass to glass by 0.6 to 1.2 V, depending on the layer, so only the mean of many is a prediction. A state's shares are as the DFT code divides it among the atoms, and another division would give other shares.", "zero_of_the_shifts": "The blank only adds HfO₂ to HfO₂, which should shift nothing, yet its vacuum step lies 0.26 ± 0.05 V from that of the stack with no layer, for an unknown cause. So the zero of these shifts is unsure by about that much, and those from the blank were mostly more negative than the measured ones.", "threshold_shift_of_all_cells_V": {"mean": -1.334, "standard_error": 0.088, "cells": 127, "mean_from_the_stack_with_no_layer": -1.066}, "r2SCAN": {"vacuum_step_hafnia_less_silica_eV": -0.267, "slab_gap_eV": 2.821, "highest_filled_state_shares": {"O": 0.94, "Si": 0.03, "Hf": 0.0, "Na": 0.02, "Ta": 0.0}, "lowest_empty_state_shares": {"O": 0.37, "Si": 0.01, "Hf": 0.58, "Na": 0.0, "Ta": 0.04}, "threshold_shift_V": -1.435, "largest_force_left_eV_per_angstrom": 0.064, "dopants": {"Na": {"effective_coordination_number": 3.59, "oxygen_bond_angstrom": 2.308, "share_of_its_oxygens_on_Si": 0.68, "share_of_its_oxygens_on_Hf": 0.32}, "Ta": {"effective_coordination_number": 4.81, "oxygen_bond_angstrom": 1.923, "share_of_its_oxygens_on_Si": 0.3, "share_of_its_oxygens_on_Hf": 0.7}}, "Si_O_Si_bridges": 43, "oxygens_on_one_Si": 10, "O_O_bonds": 0}, "structure_from_the_learned_potentials": {"cell_angstrom": [10.5, 10.5, 28.0], "elements": "O O O O O Si Si Si Si O Si Si O O O O O O O O Si Si O O Si Si O O O O Si O O Si Si O O Si O O Si Si Si Si O Si O O O O O O Si Si O O O Si O O O O O Si O O O O O Si O O Hf O Hf Hf Hf Hf O O O O O O O O O O O Hf O O O O O O O O O O O O O O Hf Hf Hf O O O O O Hf Hf Hf O O O O O Hf Hf Hf Hf Hf Hf O Hf O Hf Hf O O O O O Hf Hf O O Hf O O O Na Ta Na O Ta O O O Na O Na O Na O O Na", "tags": "0110100111100100111001010110001111000011111110111000011100000000001110012211112111212112212221211212122112122121212112121221222211221111212221121111111111111111", "positions_angstrom": [[1.5, 6.109, 8.378], [0.443, 1.662, 11.674], [8.065, 8.924, 11.038], [9.453, 1.032, 5.051], [10.223, 6.776, 15.662], [4.208, 8.184, 6.056], [9.647, 2.476, 5.846], [8.929, 5.902, 12.486], [0.513, 8.026, 11.448], [3.887, 9.324, 10.446], [6.668, 4.142, 9.189], [3.072, 6.487, 8.245], [7.533, 4.379, 7.748], [9.532, 4.685, 11.602], [8.498, 3.562, 5.433], [2.8, 2.696, 7.37], [1.979, 1.397, 9.536], [0.122, 3.248, 9.602], [4.816, 7.263, 11.93], [9.347, 2.106, 7.409], [7.524, 4.675, 6.161], [9.399, 4.188, 10.044], [7.769, 8.031, 7.49], [3.794, 3.171, 12.546], [6.704, 9.218, 7.52], [0.049, 6.686, 8.701], [7.482, 6.493, 12.06], [3.265, 4.152, 5.286], [8.193, 6.123, 5.777], [9.105, 8.671, 5.25], [0.408, 1.703, 10.115], [6.268, 2.316, 12.978], [9.686, 0.739, 9.442], [6.521, 0.806, 12.408], [9.963, 10.041, 5.563], [0.976, 9.902, 5.043], [5.645, 8.907, 6.335], [2.952, 1.328, 8.235], [5.748, 0.61, 10.945], [0.337, 9.893, 15.952], [6.005, 6.512, 12.796], [3.62, 7.789, 10.97], [8.792, 9.67, 12.185], [5.092, 3.419, 13.378], [9.498, 5.57, 9.173], [2.338, 2.895, 5.814], [8.159, 0.719, 12.288], [3.59, 6.707, 9.752], [6.194, 5.479, 9.864], [3.351, 7.867, 7.409], [0.69, 3.065, 5.682], [9.98, 10.101, 7.185], [4.397, 5.188, 5.924], [5.027, 10.28, 9.771], [5.955, 9.212, 8.947], [5.628, 4.976, 13.163], [5.934, 4.643, 5.721], [2.359, 10.478, 5.658], [3.961, 5.355, 7.492], [3.424, 9.337, 5.236], [2.252, 0.192, 7.29], [2.692, 1.472, 5.064], [4.458, 0.77, 8.499], [8.807, 7.499, 6.383], [10.143, 7.243, 7.246], [4.354, 6.725, 5.309], [0.141, 7.774, 9.89], [7.983, 3.452, 9.978], [5.507, 3.099, 8.968], [9.003, 0.622, 7.966], [7.481, 0.161, 7.537], [2.116, 7.798, 11.594], [3.943, 4.991, 22.528], [5.093, 3.24, 22.953], [7.662, 8.572, 18.331], [2.764, 1.299, 18.738], [10.414, 8.492, 14.573], [10.411, 10.469, 17.798], [10.342, 3.25, 22.957], [1.34, 10.241, 19.325], [3.97, 6.89, 18.778], [9.777, 8.516, 18.46], [2.65, 3.248, 22.904], [7.017, 4.596, 16.782], [5.413, 4.991, 21.139], [1.523, 5.08, 17.364], [8.396, 6.697, 17.378], [5.412, 8.493, 21.136], [10.339, 10.249, 22.952], [2.672, 9.397, 15.819], [7.897, 10.247, 22.902], [7.939, 8.497, 20.945], [5.414, 1.494, 21.134], [1.787, 8.784, 14.158], [2.648, 10.244, 22.899], [1.706, 8.061, 17.19], [9.907, 3.65, 15.917], [2.692, 1.5, 20.944], [8.454, 10.359, 17.58], [2.69, 8.498, 20.94], [4.98, 3.324, 15.055], [5.09, 10.243, 22.949], [5.087, 6.741, 22.952], [6.81, 3.3, 19.219], [7.641, 5.149, 18.767], [1.278, 10.25, 21.426], [0.373, 3.329, 17.633], [7.941, 4.996, 20.947], [10.338, 6.746, 22.953], [4.255, 10.473, 15.258], [7.896, 6.75, 22.902], [4.072, 8.013, 15.574], [6.531, 3.244, 21.427], [7.634, 1.389, 18.695], [1.281, 3.25, 21.428], [3.421, 10.002, 17.882], [6.772, 6.842, 19.308], [7.942, 1.499, 20.946], [6.684, 10.186, 19.319], [7.9, 3.247, 22.904], [2.94, 5.169, 18.788], [3.94, 8.492, 22.525], [9.191, 8.496, 22.53], [0.11, 6.8, 17.734], [6.527, 6.743, 21.428], [9.194, 4.996, 22.531], [2.646, 6.748, 22.895], [3.946, 1.493, 22.528], [1.41, 6.735, 19.359], [8.77, 5.218, 15.841], [6.529, 10.245, 21.427], [0.162, 8.498, 21.14], [1.832, 3.234, 19.239], [9.622, 4.866, 18.37], [10.192, 6.998, 12.512], [4.328, 2.076, 17.89], [9.194, 1.499, 22.531], [2.786, 8.388, 18.867], [0.164, 1.502, 21.14], [2.692, 4.993, 20.942], [1.276, 6.747, 21.424], [1.4, 1.515, 17.277], [9.614, 1.888, 18.458], [0.162, 4.997, 21.138], [7.267, 7.33, 9.891], [5.484, 3.152, 16.85], [4.252, 4.289, 10.527], [6.563, 8.836, 16.597], [5.58, 9.093, 15.032], [6.844, 1.877, 16.936], [6.141, 7.375, 14.163], [6.06, 10.13, 13.424], [2.505, 1.423, 12.348], [8.631, 5.259, 13.922], [6.001, 2.041, 7.21], [8.755, 9.151, 13.76], [9.362, 2.583, 12.937], [10.496, 9.459, 11.994], [4.502, 4.604, 17.683], [5.094, 6.149, 16.088]]}, "structure_after_r2SCAN": {"cell_angstrom": [10.5, 10.5, 28.0], "elements": "O O O O O Si Si Si Si O Si Si O O O O O O O O Si Si O O Si Si O O O O Si O O Si Si O O Si O O Si Si Si Si O Si O O O O O O Si Si O O O Si O O O O O Si O O O O O Si O O Hf O Hf Hf Hf Hf O O O O O O O O O O O Hf O O O O O O O O O O O O O O Hf Hf Hf O O O O O Hf Hf Hf O O O O O Hf Hf Hf Hf Hf Hf O Hf O Hf Hf O O O O O Hf Hf O O Hf O O O Na Ta Na O Ta O O O Na O Na O Na O O Na", "tags": "0110100111100100111001010110001111000011111110111000011100000000001110012211112111212112212221211212122112122121212112121221222211221111212221121111111111111111", "positions_angstrom": [[1.5, 6.109, 8.378], [0.455, 1.684, 11.677], [8.179, 8.972, 10.965], [9.453, 1.032, 5.051], [10.323, 6.99, 15.529], [4.208, 8.184, 6.056], [9.647, 2.476, 5.846], [8.95, 5.957, 12.432], [0.539, 8.058, 11.399], [3.897, 9.356, 10.447], [6.657, 4.193, 9.188], [3.072, 6.487, 8.245], [7.533, 4.379, 7.748], [9.568, 4.704, 11.608], [8.498, 3.562, 5.433], [2.8, 2.696, 7.37], [1.97, 1.405, 9.528], [0.105, 3.259, 9.6], [4.835, 7.306, 11.91], [9.347, 2.106, 7.409], [7.524, 4.675, 6.161], [9.4, 4.216, 10.054], [7.769, 8.031, 7.49], [3.819, 3.163, 12.526], [6.704, 9.218, 7.52], [0.061, 6.71, 8.7], [7.516, 6.54, 11.969], [3.265, 4.152, 5.286], [8.193, 6.123, 5.777], [9.105, 8.671, 5.25], [0.407, 1.719, 10.116], [6.329, 2.375, 12.899], [9.692, 0.751, 9.441], [6.586, 0.876, 12.316], [9.963, 10.041, 5.563], [0.976, 9.902, 5.043], [5.645, 8.907, 6.335], [2.952, 1.328, 8.235], [5.8, 0.657, 10.869], [0.405, 10.118, 15.774], [6.048, 6.547, 12.739], [3.638, 7.814, 10.955], [8.835, 9.745, 12.132], [5.142, 3.463, 13.305], [9.51, 5.608, 9.198], [2.338, 2.895, 5.814], [8.224, 0.798, 12.186], [3.596, 6.729, 9.743], [6.178, 5.564, 9.777], [3.351, 7.867, 7.409], [0.69, 3.065, 5.682], [9.98, 10.101, 7.185], [4.397, 5.188, 5.924], [5.04, 10.293, 9.756], [5.953, 9.204, 8.943], [5.669, 5.0, 13.006], [5.934, 4.643, 5.721], [2.359, 10.478, 5.658], [3.961, 5.355, 7.492], [3.424, 9.337, 5.236], [2.252, 0.192, 7.29], [2.692, 1.472, 5.064], [4.458, 0.77, 8.499], [8.807, 7.499, 6.383], [10.143, 7.243, 7.246], [4.354, 6.725, 5.309], [0.173, 7.846, 9.839], [7.962, 3.527, 10.007], [5.508, 3.131, 9.002], [9.003, 0.622, 7.966], [7.481, 0.161, 7.537], [2.131, 7.802, 11.566], [4.076, 5.231, 22.411], [5.226, 3.48, 22.836], [7.835, 8.81, 18.267], [2.89, 1.532, 18.604], [10.547, 8.693, 14.416], [10.542, 10.675, 17.635], [10.475, 3.49, 22.84], [1.468, 10.484, 19.201], [4.044, 7.142, 18.632], [9.928, 8.763, 18.357], [2.783, 3.488, 22.787], [7.12, 4.862, 16.735], [5.546, 5.232, 21.022], [1.632, 5.32, 17.232], [8.557, 6.93, 17.321], [5.545, 8.733, 21.02], [10.472, 10.489, 22.835], [2.831, 9.584, 15.68], [8.03, 10.488, 22.785], [8.072, 8.737, 20.828], [5.546, 1.735, 21.017], [1.939, 9.022, 14.023], [2.781, 10.485, 22.782], [1.783, 8.327, 17.065], [10.013, 3.837, 15.783], [2.825, 1.74, 20.828], [8.574, 10.577, 17.449], [2.823, 8.739, 20.823], [5.076, 3.422, 14.974], [5.223, 10.484, 22.832], [5.22, 6.982, 22.835], [6.954, 3.529, 19.128], [7.799, 5.362, 18.691], [1.411, 10.49, 21.31], [0.512, 3.535, 17.47], [8.074, 5.236, 20.83], [10.471, 6.986, 22.836], [4.434, 10.596, 15.123], [8.029, 6.99, 22.786], [4.188, 8.153, 15.51], [6.664, 3.484, 21.31], [7.786, 1.626, 18.564], [1.414, 3.49, 21.312], [3.546, 10.223, 17.761], [6.876, 7.058, 19.177], [8.075, 1.739, 20.829], [6.835, 10.431, 19.208], [8.033, 3.487, 22.787], [3.021, 5.395, 18.672], [4.073, 8.733, 22.408], [9.324, 8.737, 22.413], [0.232, 7.03, 17.596], [6.66, 6.984, 21.311], [9.327, 5.236, 22.414], [2.779, 6.989, 22.778], [4.079, 1.734, 22.411], [1.507, 6.969, 19.24], [8.883, 5.422, 15.772], [6.662, 10.485, 21.31], [0.295, 8.739, 21.023], [1.959, 3.467, 19.103], [9.747, 5.048, 18.204], [10.217, 7.037, 12.438], [4.491, 2.262, 17.787], [9.327, 1.739, 22.414], [2.859, 8.644, 18.749], [0.297, 1.742, 21.024], [2.824, 5.234, 20.826], [1.409, 6.988, 21.307], [1.551, 1.732, 17.122], [9.767, 2.098, 18.315], [0.295, 5.238, 21.021], [7.291, 7.383, 9.865], [5.606, 3.397, 16.76], [4.26, 4.339, 10.548], [6.674, 8.927, 16.535], [5.722, 9.16, 14.932], [7.018, 2.174, 16.822], [6.236, 7.431, 14.085], [6.156, 10.166, 13.293], [2.531, 1.396, 12.348], [8.635, 5.367, 13.88], [6.013, 2.064, 7.25], [8.79, 9.259, 13.714], [9.429, 2.655, 13.011], [10.559, 9.483, 12.018], [4.602, 4.809, 17.636], [5.426, 6.773, 16.831]]}, "run_times": ["melt and quench of 2 cells with the learned potential PET-MAD, 64 runs (160 atoms): 1,994 to 6,026 s each on 4 vCPUs (AMD EPYC, Intel Xeon).", "r²SCAN relaxation, 127 runs (160 atoms): 106 to 1,113 s each on 16 vCPUs (AMD EPYC, Intel Xeon).", "HSE06 single point, 4 runs (160 atoms): 590 to 739 s each on 16 vCPUs (AMD EPYC, Intel Xeon)."]}